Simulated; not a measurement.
{"formula": "GaH2Br5", "space_group": "P1", "property": "orbital make-up of the electronic states", "method": {"name": "r²SCAN+rVV10, with Löwdin's projections of the states", "program": "our DFT code", "known_error": "In our tests on 61 crystals, our DFT code and VASP agreed within 0.05 eV on a centre and 1 point on a share nine times in ten, but another choice of orbitals often changes a share by 10 to 60% of itself, and typically moves a centre by 0.1 eV, or by 0.3 for an early metal's d and 0.7 for a metal's p."}, "notes": ["Our DFT code projects the states on free atoms' orbitals, made orthogonal by Löwdin's method, and our own script averages over energy, so counts and shares are approximate.", "A shell's centre is the mean energy of the middle 80% of its filled states, over all its element's atoms, and its marks are the means around their 10% and 90% points. Its count includes its share of the bonds, so a formally empty shell has one too.", "Energies are from the valence-band top, and states are counted down to −12 eV, or −17 for Ga 4s, Ga 4p and Br 4p. A shell may have gaps between its marks, so its centre is a mean and needn't be a level. Weight in a distant band can pull a mark far out, and the centre too.", "The shares of the highest filled and the lowest empty state are means over any states that are degenerate with them. Those within 0.3 eV can differ, since a flatter band nearby can outweigh that state.", "The rest of the states lies in shells that aren't named, such as most elements' outer s, or in no orbital, as between the atoms.", "These states are calculated without spin–orbit coupling, which would split Br 4p.", "The remaining notes are on the crystal's structure and ground state.", "The gap of a halide in r²SCAN+rVV10 is typically 25 to 35% too narrow, by our tests."], "values": {"filled_shells": {"Ga 4s": {"electrons_per_atom": 1.0, "centre_eV": -7.15, "lower_mark_eV": -14.7, "upper_mark_eV": -5.1}, "Ga 4p": {"electrons_per_atom": 1.6, "centre_eV": null, "lower_mark_eV": null, "upper_mark_eV": -1.9}, "H 1s": {"electrons_per_atom": 0.6, "centre_eV": -4.97, "lower_mark_eV": -5.8, "upper_mark_eV": -4.1}, "Br 4p": {"electrons_per_atom": 5.2, "centre_eV": -1.61, "lower_mark_eV": -4.6, "upper_mark_eV": -0.3}}, "shares_within_0.3_eV_of_the_valence_band_top_percent": {"Br 4p": 99, "the rest": 1}, "shares_within_0.3_eV_of_the_conduction_band_bottom_percent": {"Ga 4s": 45, "Br 4p": 43, "Ga 4p": 2, "H 1s": 2, "the rest": 9}, "shares_of_the_highest_filled_state_percent": {"Br 4p": 99, "the rest": 1}, "shares_of_the_lowest_empty_state_percent": {"Ga 4s": 45, "Br 4p": 37, "H 1s": 6, "Ga 4p": 1, "the rest": 11}}, "structure": {"cell": {"a": 5.376, "b": 6.898, "c": 6.833, "alpha": 79.65, "beta": 67.74, "gamma": 65.17}, "sites": [["Ga", "1a", 0, 0, 0], ["H", "1a", 0.0338, 0.3944, 0.6123], ["H", "1a", 0.3591, 0.0807, 0.2251], ["Br", "1a", 0.0438, 0.2722, 0.1364], ["Br", "1a", 0.2058, 0.5205, 0.5076], ["Br", "1a", 0.4147, 0.6997, 0.9299], ["Br", "1a", 0.616, 0.9191, 0.3041], ["Br", "1a", 0.8121, 0.1328, 0.7306]], "relaxed_in": "r²SCAN+rVV10", "starting_structure": "a calculated one from the Alexandria database"}, "ground_state": {"method": "r²SCAN+rVV10", "program": "our DFT code", "energy_above_hull_meV_per_atom": 13, "magnetic_order": "none"}, "notes_on_the_results": {"notes": ["Part of Ga 4p lies far down, among the s bands, which pull its lower mark down to −14.7 eV, and can pull its centre too, which comes out at −6.12 eV, so neither is given as a value."]}, "run_times": {"this_property": ["Our DFT code, r²SCAN+rVV10 single point with density of states (8 atoms, 96 k-points, 972-point k-mesh for the density of states): 53 s on 16 vCPUs (Intel Xeon)."]}}